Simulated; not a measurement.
{"step": "Ir(C2H4)2(Cp)* + O* → Ir(cyclo[CCHCHCHCH])(C2H4)2* + OH*", "abbreviations": {"Cp": "cyclopentadienyl, C5H5"}, "face": "Ir(111)", "about": "Part of a network of reactions for the thermal atomic layer deposition of Ir on itself. The slab was cut from the crystal at rev-vdW-DF2's lattice (a = 3.859 Å), and is 11.1 Å thick, with its lowest 67% of atoms held. In rev-vdW-DF2's tests of this slab with Cl, CO and an adatom, a finer k-mesh than the energies' moved an energy of adsorption by up to 0.02 eV (1.0%), a wider cell (where the site was the same) by 0.05 eV (2.3%), and more held layers by 0.06 eV (2.9%), where the percentages are of those energies' mean size.", "method": "Plane-wave PAW DFT in our DFT code. rev-vdW-DF2 made the structures and vibrations, from starts that learned potentials proposed, and r²SCAN+rVV10, optB88-vdW and RPBE are single points on those structures. optB88-vdW is close kin to rev-vdW-DF2, so their agreement shows little, and RPBE has no dispersion, so it binds large fragments too weakly. A star marks what is adsorbed. Each fragment is alone in its cell on a clean face, where a film that grows is crowded and rough. Energies are electronic, with no zero-point energy unless they say so. The slab is Ir150, with its lowest 100 atoms held, in a cell of 1.61 nm² by 32.5 Å, with a dipole correction. Its k-mesh is 2×2 shifted for structures and 3×3 shifted for energies, which are extrapolated from a Gaussian smearing of 0.2 eV. Each energy had a search for lower electronic states. rev-vdW-DF2's also tested for a magnet, and the other methods have spin only where it found one. Wavenumbers are with the slab held still, so by the reduced mass the stretch of a bond to one of its atoms is too low, by up to about half where that atom is much the lighter. Reactants and products are each at their lowest found, and apart, from runs that aren't among those timed here. For a metal complex that any cycle doses, a whole silane, H2, O2, O3 and N2O, that is only among the forms in which it lands from the gas. Atoms count as bonded within 1.22 times the sum of their covalent radii plus 0.1 Å, and hollows of different stacking aren't told apart.", "search": "The learned potential PET-MAD began 18 scans and 40 guesses with the bonds half made, and refined the lowest, which it also tried at 24 other places. Another learned potential climbed from 32 copies of the lowest tops. DFT tried 4 of the lowest paths, and a lower one may exist. Moves between sites and conformers are taken to be faster than the step. One calculator jumped between all these structures, which is the likely cause of any warning on its trajectory's energy.", "known_errors": ["Against 15 barriers of small molecules on Ru, Rh, Ir and NiAl, derived from measurements (three are those of functionals that match molecular beams, one of them RPBE), the mean absolute error was 0.41 eV (46% of the mean size) in rev-vdW-DF2, 0.50 (55%) in r²SCAN+rVV10, 0.35 (39%) in optB88-vdW and 0.16 (18%) in RPBE. On average rev-vdW-DF2 put the 7 from the gas 0.56 eV (77%) too low, the 5 splittings on the surface 0.29 eV (31%) too low and the 3 recombinations 0.28 eV (22%) too high. In rev-vdW-DF2, 29 differences between them of over 0.2 eV (0.87 on average) were 58% off, and 86% had the right sign. So rev-vdW-DF2 missed our pass mark (0.2 eV and 25%, with differences under 50% off and 85% right in sign). RPBE met it. Trends between faces are barely tested. No measured case had a halogen, a precursor or a large ligand, or was on Mo or a silicide.", "In all 26 whole reactions that were checked against tabulated enthalpies (of metal halides, carbonyls and RuO₄), all four methods put the way from the gaseous precursor to the film too far uphill, by a mean 1.6 to 1.9 eV a molecule (47% to 57% of the mean size). Their spread doesn't show this error, and how it's shared among the steps is unknown.", "A random 162 steps were searched again on PET-MAD alone, about three times as hard and from another seed. In rev-vdW-DF2 its top was over 0.1 eV lower (about 14% of a typical barrier) in 24, and that much higher in 11. Only 10 of the lower ones were converged saddles that lead to the products, and those were at most 0.5 eV lower.", "As a test of the program alone, VASP made r²SCAN+rVV10 single points on the same structures for 1099 steps of smaller fragments without spin. Its barriers differed from our DFT code's by a mean 0.004 eV (0.6% of their mean size), and by at most 0.03."], "outcome": "The top is a saddle that was converged on DFT's forces, with a negative curvature along its mode. DFT relaxations from its two sides gave the structures before and after it. Those could stop at 0.05 eV/Å, so either may be a shelf and no true minimum.", "top_above_the_reactants_eV": {"rev-vdW-DF2": 0.64, "r²SCAN+rVV10": 0.69, "optB88-vdW": 0.65, "RPBE": 0.6, "range": "0.09 eV, 14% of their mean size (0.05 eV without RPBE)"}, "reaction_energy_eV": {"rev-vdW-DF2": -2.45, "r²SCAN+rVV10": -2.71, "optB88-vdW": -2.27, "RPBE": -1.42, "range": "1.29 eV, 58% of their mean size (0.44 eV without RPBE)", "signs": "agree"}, "rates": {"about": "By transition-state theory, at kT/h over the highest in free energy of the top and the two sides, with no tunnelling, diffusion or count of equivalent paths. Where two fragments meet, a constant is per site, and is to be multiplied by both coverages. The adsorbate's atoms vibrate harmonically on a rigid slab, with imaginary modes and those under 50 cm⁻¹ raised to that, which understates the entropy of what is loosely bound.", "°C": [200, 300, 400], "forward": {"rev-vdW-DF2_zero_point_change_to_the_top_eV": -0.07, "rev-vdW-DF2_prefactor_over_the_top_at_300_°C_per_s": "5.7e+12", "log10_rate_constant_per_s": {"rev-vdW-DF2": [6.6, 7.8, 8.5], "r²SCAN+rVV10": [6.1, 7.3, 8.2], "optB88-vdW": [6.5, 7.6, 8.4], "RPBE": [7.0, 8.1, 8.8], "range": [0.9, 0.8, 0.6], "range_without_RPBE": [0.5, 0.5, 0.3]}}, "backward": {"rev-vdW-DF2_zero_point_change_to_the_top_eV": -0.07, "rev-vdW-DF2_prefactor_over_the_top_at_300_°C_per_s": "2.3e+13", "log10_rate_constant_per_s": {"rev-vdW-DF2": [-18.8, -13.2, -9.2], "r²SCAN+rVV10": [-22.1, -15.9, -11.5], "optB88-vdW": [-17.0, -11.7, -8.0], "RPBE": [-7.4, -3.7, -1.2], "range": [14.7, 12.2, 10.3], "range_without_RPBE": [5.1, 4.2, 3.5]}}}, "in_rev-vdW-DF2": {"apart": {"Ir(C2H4)2(Cp)*": "C to 1 Ir", "O*": "O to 3 Ir", "Ir(cyclo[CCHCHCHCH])(C2H4)2*": "Ir to 3 Ir; C to 1 Ir (×5)", "OH*": "O to 2 Ir"}, "along_the_path": {"before": {"eV_against_the_top_on_the_structures_mesh": -0.43, "parting_C16–H17_Å": 1.09, "forming_H17–O24_Å": 3.08, "bonded": "O to 3 Ir"}, "top": {"eV_against_the_top_on_the_structures_mesh": 0.0, "parting_C16–H17_Å": 1.35, "forming_H17–O24_Å": 1.84, "bonded": "C to 1 Ir; O to 3 Ir"}, "after": {"eV_against_the_top_on_the_structures_mesh": -0.55, "parting_C16–H17_Å": 2.4, "forming_H17–O24_Å": 1.09, "bonded": "C to 1 Ir; O to 3 Ir"}}, "at_the_top": {"bonds_to_the_slab_Å": {"C16–Ir(s)": [2.09], "O24–Ir(s)": [2.02, 2.02, 2.12]}, "own_bonds_Å": {"Ir1–C2": 2.14, "Ir1–C5": 2.14, "C2–C5": 1.43, "Ir1–C8": 2.13, "Ir1–C11": 2.15, "C8–C11": 1.43, "Ir1–C14": 2.23, "Ir1–C16": 2.25, "C14–C16": 1.48, "Ir1–H17": 1.8, "C16–H17": 1.35, "Ir1–C18": 2.21, "C16–C18": 1.48, "Ir1–C20": 2.3, "C18–C20": 1.43, "Ir1–C22": 2.33, "C14–C22": 1.42, "C20–C22": 1.42}, "bader_charge_e": -0.39, "bader_charges_e": {"Ir1": 0.6, "C2": -0.1, "C5": -0.09, "C8": -0.09, "C11": -0.09, "C14": -0.11, "C16": -0.17, "C18": -0.11, "C20": -0.06, "C22": -0.06, "O24": -0.83}, "work_function_eV": {"clean": 5.75, "with_it": 4.22}, "d_band_centre_of_the_bonded_atoms_when_clean_eV": -2.13, "largest_move_of_a_slab_atom_Å": 0.32, "wavenumbers_cm-1": "190i 22 30 40 63 91 122 149 157 211 217 233 246 301 332 361 384 416 436 461 486 529 544 556 633 772 778 799 804 807 812 823 832 886 903 913 917 942 967 976 990 994 1008 1025 1050 1086 1122 1176 1180 1185 1187 1252 1320 1388 1390 1427 1431 1473 1483 1571 3015 3018 3026 3029 3087 3089 3109 3110 3113 3114 3142 3155", "structure_Å": "Ir1 0.00 0.00 4.37; C2 -0.14 -1.49 5.90; H3 0.59 -1.35 6.71; H4 -1.17 -1.62 6.25; C5 0.28 -2.09 4.68; H6 -0.43 -2.67 4.08; H7 1.32 -2.41 4.55; C8 2.07 0.25 4.78; H9 2.55 -0.67 5.13; H10 2.59 0.72 3.94; C11 1.32 1.04 5.70; H12 1.23 0.74 6.74; H13 1.24 2.12 5.53; C14 -1.74 -0.24 3.00; H15 -2.14 -1.22 2.74; C16 -0.64 0.44 2.26; H17 0.44 -0.28 2.65; C18 -0.45 1.69 3.03; H19 0.30 2.44 2.78; C20 -1.43 1.78 4.06; H21 -1.53 2.62 4.76; C22 -2.22 0.61 4.04; H23 -3.05 0.37 4.71; O24 1.56 -0.85 1.31; Ir(s) -0.06 0.09 0.29; Ir(s) 2.87 0.05 0.06; Ir(s) 1.44 -2.43 0.06"}}, "notes": ["Ir(C2H4)2(Cp)* is taken as it lands from the gas, with no full bond from its Ir to the slab. A form with one may be much lower, and may be the one in which it lands on another face.", "Whatever has over nine atoms other than H is in a wider cell than the rest. Each energy is taken against its own cell's clean slab."], "doubts": ["Some of these results are doubtful; see the notes after them."], "notes_on_the_results": {"doubts": ["Ir(cyclo[CCHCHCHCH])(C2H4)2* has a ring that lies on the slab, and holds its Ir by only one carbon, so it's well on the way to splitting."]}, "run_times": ["a search for a fragment's poses with the learned potential PET-MAD (173 atoms): 1,392 s on 16 vCPUs (AMD EPYC).", "a search for a step's saddles with the learned potential PET-MAD (174 atoms): 1,704 s on 16 vCPUs (AMD EPYC).", "rev-vdW-DF2 search for a saddle and its ends in our DFT code, with the learned potential PET-MAD choosing the steps, 2 runs (174 atoms): 3,838 to 9,812 s each on 16 vCPUs (AMD EPYC).", "rev-vdW-DF2 relaxation of a slab in our DFT code (150 atoms): 177 s on 16 vCPUs (AMD EPYC).", "a run of our DFT code that needed more memory, 2 runs (150 to 174 atoms): 257 to 438 s each on 16 vCPUs (AMD EPYC).", "rev-vdW-DF2 single point on a slab in our DFT code, with a search for lower electronic states, 2 runs (150 to 174 atoms): 979 to 2,480 s each on 32 vCPUs (AMD EPYC, Intel Xeon).", "r²SCAN+rVV10 single point on a slab in our DFT code, with a search for lower electronic states, 2 runs (150 to 174 atoms): 796 to 1,001 s each on 16 vCPUs (AMD EPYC).", "optB88-vdW single point on a slab in our DFT code, with a search for lower electronic states, 2 runs (150 to 174 atoms): 234 to 336 s each on 16 vCPUs (AMD EPYC).", "RPBE single point on a slab in our DFT code, with a search for lower electronic states, 2 runs (150 to 174 atoms): 158 to 255 s each on 16 vCPUs (AMD EPYC).", "rev-vdW-DF2 single point on a slab in our DFT code, with a search for lower electronic states (150 atoms): 92 s on 16 vCPUs (AMD EPYC).", "searches for saddles and their ends with a learned potential, and not DFT (174 atoms): 20 s on one shared H100.", "rev-vdW-DF2 force constants of an adsorbate by finite differences in our DFT code, 4 runs (174 atoms): 3,310 to 3,642 s each on 16 vCPUs (AMD EPYC)."]}